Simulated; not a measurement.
{"formula": "Sr2YRuO6", "space_group": "P2_1/c", "property": "altermagnetism and spin splitting", "method": {"name": "r²SCAN", "program": "dft", "known_error": "Its classing of a given order agreed with a second analysis for all 137 antiferromagnets in our tests, and r²SCAN overstated the largest splitting by 40% in the one metal that we set against photoemission (Yang et al., arXiv:2405.12575)."}, "notes": ["These values belong to the calculated collinear order, which may well not be the real one, and another order would have others.", "A mean splitting is over a k-mesh with points where symmetry allows no splitting, which in our tests made it typically 5% too low, and can hide most of a small one.", "The search can miss an order that alternates from cell to cell, which would be no altermagnet. In our tests on 166 altermagnets that such a search had put below all other sorts of order, a missed one cut that lead by over 25% in a quarter of them, and lay below the altermagnet in two.", "The remaining notes are on the crystal's structure and ground state.", "r²SCAN can choose the wrong magnetic order, or give one to a crystal that really has none."], "caution": "The crystal's structure or ground state is in some doubt; see the notes after the results.", "structure": {"cell": {"a": 5.767, "b": 5.808, "c": 9.97, "beta": 124.98}, "sites": [["Sr", "4e", 0.2584, 0.0339, 0.7507], ["Y", "2a", 0, 0, 0], ["Ru", "2d", 0.5, 0, 0.5], ["O", "4e", 0.1944, 0.0176, 0.2667], ["O", "4e", 0.2694, 0.6998, 0.0375], ["O", "4e", 0.3425, 0.2302, 0.0394]], "relaxed_in": "r²SCAN", "starting_structure": "a calculated one from the Materials Project"}, "values": {"is_altermagnet": true, "largest_spin_moment_within_a_sphere_μB": 1.6, "wave_type": "d", "mean_splitting_in_the_top_1_eV_of_filled_states_eV": 0.014, "mean_splitting_in_the_bottom_1_eV_of_empty_states_eV": 0.008, "largest_splitting_in_those_filled_states_eV": 0.109, "is_clearly_below_other_sorts_of_order": false, "best_other_order_less_best_altermagnet_meV_per_magnetic_atom": 0.5}, "measured": ["Measured: ordered moment 1.85 μB (powder, for Ru, 4.2 K, neutron diffraction).", "Measured: ordered moment 1.96 μB (powder, for Ru, neutron diffraction)."], "ground_state": {"method": "r²SCAN", "program": "dft", "energy_above_hull_meV_per_atom": 0, "magnetic_order": "antiferromagnetic"}, "notes_on_the_results": {"notes": ["In the calculated order, spins are opposed in 2/3 of the Ru–Ru pairs at 5.77 Å and in 2/3 at 5.80 Å. The real crystal's pattern can be another.", "It is an altermagnet, of d-wave type. No translation or inversion takes one spin's atoms to the other's, but a twofold screw rotation does. So the two spins' bands are split, with a sign that changes across two surfaces through Γ. Of the orders that were searched, the best that isn't an altermagnet lies within 0.5 meV per Ru of it, which is too close to rank. That compares the best order of each sort on the structure and k-points of the search's rougher runs, and so leaves out what each gains by relaxing. Some planes of its magnetic atoms lie 4.7 Å apart, and with the spins reversed in every other period across those it would be no altermagnet. With no atom moved, that order lies 6.4 meV per Ru higher. The energy that is given for the best other order counts that one too.", "The splittings leave out spin–orbit coupling, and are between each band and the same band of the other spin at its k-point. The largest splitting found in the top 1 eV of the filled states is 0.11 eV, between −1.01 and −0.90 eV from the valence top, at a point near k = (0.3, 0.3, 0.08). Bands are paired in order of energy, which understates a splitting where they cross. Here k is in the reciprocal axes of the conventional cell.", "The remaining notes are on the crystal's structure and ground state.", "Without a U, the gap in r²SCAN of a compound with moments on an open d shell can be several times too narrow.", "The ground state leaves out spin–orbit coupling, which is strong on Ru, and can change or remove the moments, and with them the order and any gap."]}, "run_times": {"this_property": ["r²SCAN single point, 2 runs (spin-polarised): 9 s (20 atoms, 32 k-points) and 37 s (40 atoms, 16 k-points) on 16 vCPUs."]}}